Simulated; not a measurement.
{"formula": "CsAg2I3", "space_group": "Pnma", "property": "Bader charges", "method": {"name": "r²SCAN+rVV10, with Bader's analysis of the density", "program": "our DFT code", "known_error": "In our tests on over 100 crystals, our DFT code's and VASP's mean charges of an element differed by 0.01 e in the median, and by about 0.3 e at most, in perchlorates, where our DFT code's match a calculation with all the electrons."}, "notes": ["Sites are numbered by element in the order of the structure's list, and are given only where an element's atoms differ by 0.05 e or more.", "A Bader charge is not an oxidation state: in a salt it's usually smaller, and in an alloy it also counts how the atoms share the space.", "Our own script averages the atoms' charges, and gives any maximum of the density on a bond between two like atoms of a non-metal or metalloid to those atoms.", "The values leave out spin–orbit coupling.", "The remaining notes are on the crystal's structure and ground state.", "r²SCAN+rVV10 puts Cu's and Ag's filled d levels too high, so such a compound's gap is typically 1 to 2 eV too narrow, and can close.", "With spin–orbit coupling a gap in r²SCAN+rVV10 is usually too narrow, so it needn't be nearer the real one than the gap without."], "caution": "The crystal's structure or ground state is in some doubt; see the notes after the results.", "values": {"mean_charges_e": {"Cs": 0.83, "Ag": 0.3, "I": -0.48}, "charges_of_unlike_sites_e": {"I1": -0.41, "I2": -0.52, "I3": -0.51}, "mean_basin_volumes_Å3": {"Cs": 40.6, "Ag": 22.9, "I": 47.7}}, "structure": {"cell": {"a": 13.632, "b": 5.891, "c": 11.509}, "sites": [["Cs", "4c", 0.1859, 0.25, 0.0364], ["Ag", "8d", 0.0072, 0.0012, 0.3302], ["I", "4c", 0.1185, 0.25, 0.5123], ["I", "4c", 0.3314, 0.25, 0.745], ["I", "4c", 0.4038, 0.25, 0.3379]], "relaxed_in": "r²SCAN+rVV10", "starting_structure": "a measured one from the Crystallography Open Database"}, "ground_state": {"method": "r²SCAN+rVV10", "program": "our DFT code", "energy_above_hull_meV_per_atom": 0, "magnetic_order": "none"}, "notes_on_the_results": {"notes": ["The remaining notes are on the crystal's structure and ground state.", "The crystal's relaxation moved far from the starting structure.", "The ground state's band edges weren't searched for again with spin–orbit coupling, so its gap with that may be too wide."]}, "run_times": {"this_property": ["Our DFT code, r²SCAN+rVV10 single point with Bader charges (24 atoms, 48 k-points): 25 s on 16 vCPUs (AMD EPYC)."]}}